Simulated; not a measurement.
{"formula": "LaY3Ti4O12", "space_group": "Pm", "property": "effective masses", "method": {"name": "r²SCAN+U without spin–orbit coupling or phonons, as the bare bands' conductivity masses, averaged over each edge's carriers at 300 K", "program": "The DFT code and BoltzTraP2 26.3.1"}, "notes": ["A carrier's mass is the harmonic mean over directions.", "The distance to the next band is the least at one k-point, among the states within 0.1 eV of the edge.", "A density-of-states mass is that of one band with both spins which would hold as many carriers.", "The moments are held in their order, which a real crystal may have lost at 300 K. Another order, even of nearly the same energy, can halve or double a heavy mass.", "These masses can depend strongly on the U, and with the same U two codes differed by a quarter in one of our tests. Real carriers in such a crystal may hop as small polarons, which are left out.", "Coordinates of k are in the reciprocal axes of the conventional cell.", "The remaining notes are on the crystal's structure and ground state.", "r²SCAN+U can choose the wrong magnetic order, or give one to a crystal that really has none.", "A U can give moments to a compound with one d electron that really has none, as it does the metal SrVO₃, and VO₂, whose ions really pair."], "caution": "Some of these results are doubtful; see the notes after them.", "structure": {"cell": {"a": 5.4, "b": 7.679, "c": 5.739, "beta": 90.07}, "sites": [["La", "1a", 0.0008, 0, 0.0023], ["Y", "1a", 0.4608, 0, 0.4928], ["Y", "1b", 0.5015, 0.5, 0.6359], ["Y", "1b", 0.9574, 0.5, 0.1442], ["Ti", "2c", 0.4797, 0.2554, 0.0654], ["Ti", "2c", 0.984, 0.2526, 0.5677], ["O", "1a", 0.5758, 0, 0.1068], ["O", "1a", 0.8625, 0, 0.5871], ["O", "1b", 0.103, 0.5, 0.5274], ["O", "1b", 0.3534, 0.5, 0.0197], ["O", "2c", 0.1822, 0.2031, 0.2673], ["O", "2c", 0.2984, 0.1979, 0.7487], ["O", "2c", 0.6796, 0.311, 0.3721], ["O", "2c", 0.7877, 0.3105, 0.8758]], "relaxed_in": "r²SCAN+U (U = 1.4 eV on Ti)", "starting_structure": "a calculated one from the Materials Project"}, "values": {"electron_mass_mₑ": 3.0, "electron_masses_by_direction_mₑ": {"at 19° from the normal to the bc plane": 2.0, "at 19° from c": 3.9, "along b": 4.4}, "electron_density_of_states_mass_mₑ": 2.1, "effective_density_of_conduction_states_at_300_K_per_cm3": 7.6e+19, "conduction_bottom_at": "Γ", "distance_to_the_next_conduction_band_of_its_spin_eV": 0.14, "distance_to_the_conduction_bottom_of_the_other_spin_eV": 0.46, "hole_mass_mₑ": 15, "hole_masses_by_direction_mₑ": {"along a": 8.3, "along c": 18, "along b": 36}, "hole_density_of_states_mass_mₑ": 9.8, "effective_density_of_valence_states_at_300_K_per_cm3": 7.7e+20, "valence_top_at": "near k = (0.07, 0.33, −0.29)", "distance_to_the_next_valence_band_of_its_spin_eV": 0.02, "distance_to_the_valence_top_of_the_other_spin_eV": "over 3"}, "ground_state": {"method": "r²SCAN+U", "program": "dft", "energy_above_hull_meV_per_atom": 10, "magnetic_order": "ferromagnetic"}, "notes_on_the_results": {"notes": ["Holes, whose edge lies at a point near k = (0.07, 0.33, −0.29): 8.31 mₑ along a, 17.9 along c and 36.5 along b, with a harmonic mean of 14.7. Their density-of-states mass, that of one band with both spins which would hold as many carriers as all their valleys do, is 9.78 mₑ. At the edge's own wavevector, the next band of its spin lies 0.15 eV lower. Among the states within 0.1 eV of the edge, that vertical distance falls to about 0.02 eV. The other spin's edge lies about 3.09 eV lower.", "The gap of these bands, 1.12 eV, is well under HSE06's, 2.07, but HSE06 can overstate the gaps of such compounds, so either may be the nearer."], "on_the_method": {"known_error": "We have no test on magnets or on bands as narrow as its electrons' and holes', whose masses depend strongly on the functional and the U, and whose real carriers often hop as small polarons."}}, "run_times": {"this_property": ["r²SCAN+U single point with band energies, 6 runs (20 atoms, 200 k-points, spin-polarised): from 27 s (bands at 1 k-point) to 2.2 min (bands at 300 k-points) on 16 vCPUs (AMD EPYC), summing to 7.8 min.", "BoltzTraP2, band interpolation and Boltzmann transport (20 atoms, 8 bands, 429 irreducible k-points): 6 s on 4 vCPUs (AMD EPYC).", "Together these used 2.1 vCPU-hours."]}}